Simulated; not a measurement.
{"step": "CCHCH2CHCCHCH2CO* + O* → CCHCH2CHCCHCHCO* + OH*", "face": "Pt(111)", "about": "Part of a network of reactions for the thermal atomic layer deposition of Pt on itself. The slab was cut from the crystal at rev-vdW-DF2's lattice (a = 3.954 Å), and is 6.8 Å thick, with its lowest 50% of atoms held. In rev-vdW-DF2's tests of this slab with Cl, CO and an adatom, a finer k-mesh than the energies' moved an energy of adsorption by up to 0.02 eV (1.5%), a wider cell (where the site was the same) by 0.03 eV (1.7%), and more held layers by 0.04 eV (2.7%), where the percentages are of those energies' mean size.", "method": "Plane-wave PAW DFT in our DFT code. rev-vdW-DF2 made the structures and vibrations, from starts that learned potentials proposed, and r²SCAN+rVV10, optB88-vdW and RPBE are single points on those structures. optB88-vdW is close kin to rev-vdW-DF2, so their agreement shows little, and RPBE has no dispersion, so it binds large fragments too weakly. A star marks what is adsorbed. Each fragment is alone in its cell on a clean face, where a film that grows is crowded and rough. Energies are electronic, with no zero-point energy unless they say so. The slab is Pt100, with its lowest 50 atoms held, in a cell of 1.69 nm² by 25 Å, with a dipole correction. Its k-mesh is 2×2 shifted for structures and 2×2 shifted for energies, which are extrapolated from a Gaussian smearing of 0.2 eV. Each energy had a search for lower electronic states. rev-vdW-DF2's also tested for a magnet, and the other methods have spin only where it found one. Wavenumbers are with the slab held still, so by the reduced mass the stretch of a bond to one of its atoms is too low, by up to about half where that atom is much the lighter. Reactants and products are each at their lowest found, and apart, from runs that aren't among those timed here. Atoms count as bonded within 1.22 times the sum of their covalent radii plus 0.1 Å, and hollows of different stacking aren't told apart.", "search": "The learned potential PET-MAD began 18 scans and 40 guesses with the bonds half made, and refined the lowest, which it also tried at 24 other places. Another learned potential climbed from 32 copies of the lowest tops. DFT tried 1 of the lowest paths, and a lower one may exist. Moves between sites and conformers are taken to be faster than the step. One calculator jumped between all these structures, which is the likely cause of any warning on its trajectory's energy.", "known_errors": ["Against 15 barriers of small molecules on Ru, Rh, Ir and NiAl, derived from measurements (three are those of functionals that match molecular beams, one of them RPBE), the mean absolute error was 0.41 eV (46% of the mean size) in rev-vdW-DF2, 0.50 (55%) in r²SCAN+rVV10, 0.35 (39%) in optB88-vdW and 0.16 (18%) in RPBE. On average rev-vdW-DF2 put the 7 from the gas 0.56 eV (77%) too low, the 5 splittings on the surface 0.29 eV (31%) too low and the 3 recombinations 0.28 eV (22%) too high. In rev-vdW-DF2, 29 differences between them of over 0.2 eV (0.87 on average) were 58% off, and 86% had the right sign. So rev-vdW-DF2 missed our pass mark (0.2 eV and 25%, with differences under 50% off and 85% right in sign). RPBE met it. Trends between faces are barely tested. No measured case had a halogen, a precursor or a large ligand, or was on Mo or a silicide.", "A random 162 steps were searched again on PET-MAD alone, about three times as hard and from another seed. In rev-vdW-DF2 its top was over 0.1 eV lower (about 14% of a typical barrier) in 24, and that much higher in 11. Only 10 of the lower ones were converged saddles that lead to the products, and those were at most 0.5 eV lower.", "As a test of the program alone, VASP made r²SCAN+rVV10 single points on the same structures for 1099 steps of smaller fragments without spin. Its barriers differed from our DFT code's by a mean 0.004 eV (0.6% of their mean size), and by at most 0.03."], "outcome": "The top is a saddle that was converged on DFT's forces, with a negative curvature along its mode. DFT relaxations from its two sides gave the structures before and after it. Those could stop at 0.05 eV/Å, so either may be a shelf and no true minimum.", "top_above_the_reactants_eV": {"rev-vdW-DF2": 1.23, "r²SCAN+rVV10": 1.43, "optB88-vdW": 1.22, "RPBE": 1.23, "range": "0.21 eV, 16% of their mean size (0.21 eV without RPBE)"}, "reaction_energy_eV": {"rev-vdW-DF2": -0.15, "r²SCAN+rVV10": -0.13, "optB88-vdW": -0.1, "RPBE": -0.14, "range": "0.05 eV, 38% of their mean size (0.05 eV without RPBE)", "signs": "agree"}, "rates": {"about": "By transition-state theory, at kT/h over the highest in free energy of the top and the two sides, with no tunnelling, diffusion or count of equivalent paths. Where two fragments meet, a constant is per site, and is to be multiplied by both coverages. The adsorbate's atoms vibrate harmonically on a rigid slab, with imaginary modes and those under 50 cm⁻¹ raised to that, which understates the entropy of what is loosely bound.", "°C": [200, 300, 400], "forward": {"rev-vdW-DF2_zero_point_change_to_the_top_eV": -0.17, "rev-vdW-DF2_prefactor_over_the_top_at_300_°C_per_s": "8.1e+12", "log10_rate_constant_per_s": {"rev-vdW-DF2": [1.5, 3.6, 5.0], "r²SCAN+rVV10": [-0.6, 1.8, 3.5], "optB88-vdW": [1.6, 3.6, 5.1], "RPBE": [1.5, 3.6, 5.0], "range": [2.2, 1.8, 1.6], "range_without_RPBE": [2.2, 1.8, 1.6]}}, "backward": {"rev-vdW-DF2_zero_point_change_to_the_top_eV": -0.13, "rev-vdW-DF2_prefactor_over_the_top_at_300_°C_per_s": "8.3e+12", "log10_rate_constant_per_s": {"rev-vdW-DF2": [-0.5, 1.9, 3.6], "r²SCAN+rVV10": [-2.3, 0.4, 2.3], "optB88-vdW": [0.3, 2.5, 4.1], "RPBE": [-0.3, 2.1, 3.7], "range": [2.6, 2.1, 1.8], "range_without_RPBE": [2.6, 2.1, 1.8]}}}, "in_rev-vdW-DF2": {"apart": {"CCHCH2CHCCHCH2CO*": "C to 3 Pt; C to 1 Pt (×4); C to 2 Pt", "O*": "O to 3 Pt", "CCHCH2CHCCHCHCO*": "C to 3 Pt; C to 1 Pt (×5); C to 2 Pt", "OH*": "O to 2 Pt"}, "along_the_path": {"before": {"eV_against_the_top_on_the_structures_mesh": -1.15, "parting_C12–H14_Å": 1.1, "forming_H14–O17_Å": 2.65, "bonded": "C to 3 Pt; C to 1 Pt (×4); C to 2 Pt; O to 3 Pt"}, "top": {"eV_against_the_top_on_the_structures_mesh": 0.0, "parting_C12–H14_Å": 1.38, "forming_H14–O17_Å": 1.25, "bonded": "C to 3 Pt; C to 1 Pt (×4); C to 2 Pt; O to 2 Pt"}, "after": {"eV_against_the_top_on_the_structures_mesh": -0.74, "parting_C12–H14_Å": 2.42, "forming_H14–O17_Å": 0.98, "bonded": "C to 3 Pt; C to 1 Pt (×3); C to 2 Pt; O to 1 Pt; O to 2 Pt"}}, "at_the_top": {"bonds_to_the_slab_Å": {"C1–Pt(s)": [1.97, 2.0, 2.12], "C2–Pt(s)": [2.19], "C7–Pt(s)": [2.1], "C9–Pt(s)": [2.05, 2.14], "C10–Pt(s)": [2.26], "C15–Pt(s)": [2.03], "O17–Pt(s)": [2.04, 2.12]}, "own_bonds_Å": {"C1–C2": 1.41, "C2–C4": 1.51, "C4–C7": 1.53, "C7–C9": 1.48, "C9–C10": 1.45, "C10–C12": 1.46, "C12–H14": 1.38, "C12–C15": 1.47, "C15–O16": 1.21, "H14–O17": 1.25}, "bader_charge_e": -0.78, "bader_charges_e": {"C1": -0.24, "C2": -0.03, "C4": 0.06, "C7": -0.03, "C9": -0.14, "C10": -0.02, "C12": -0.11, "C15": 0.89, "O16": -1.05, "O17": -0.79}, "work_function_eV": {"clean": 5.94, "with_it": 5.2}, "d_band_centre_of_the_bonded_atoms_when_clean_eV": -2.17, "largest_move_of_a_slab_atom_Å": 0.24, "wavenumbers_cm-1": "1370i 71 126 173 218 241 260 274 301 340 354 388 413 433 446 477 499 507 570 598 602 669 733 832 843 849 880 921 936 984 994 1034 1096 1157 1180 1184 1228 1246 1301 1317 1334 1359 1366 1402 1662 2853 2946 2964 2971 3000 3031", "structure_Å": "C1 0.00 0.00 1.18; C2 -0.83 0.65 2.12; H3 -1.55 0.03 2.68; C4 -0.45 1.95 2.80; H5 -1.37 2.51 3.02; H6 0.01 1.69 3.78; C7 0.53 2.86 2.05; H8 0.65 3.80 2.61; C9 1.81 2.25 1.66; C10 3.05 2.61 2.32; H11 2.95 3.48 2.99; C12 4.16 1.73 2.70; H13 4.34 1.71 3.79; H14 5.40 2.10 2.21; C15 4.28 0.42 2.06; O16 4.58 -0.63 2.59; O17 6.44 2.30 1.54; Pt(s) 0.00 -1.67 0.14; Pt(s) -1.55 0.93 0.07; Pt(s) 1.53 0.83 0.21; Pt(s) -0.04 3.35 0.09; Pt(s) 2.93 3.32 0.18; Pt(s) 4.24 0.67 0.05; Pt(s) 6.98 0.82 0.12; Pt(s) 5.67 3.34 -0.03"}}, "notes": ["Whatever has over nine atoms other than H is in a wider cell than the rest. Each energy is taken against its own cell's clean slab."], "run_times": ["a search for a fragment's poses with the learned potential PET-MAD (116 atoms): 1,208 s on 16 vCPUs (AMD EPYC).", "a search for a step's saddles with the learned potential PET-MAD (117 atoms): 850 s on 16 vCPUs (AMD EPYC).", "rev-vdW-DF2 search for a saddle and its ends in our DFT code, with the learned potential PET-MAD choosing the steps (117 atoms): 1,323 s on 16 vCPUs (AMD EPYC).", "rev-vdW-DF2 relaxation of a slab in our DFT code (100 atoms): 124 s on 16 vCPUs (Intel Xeon).", "rev-vdW-DF2 single point on a slab in our DFT code, with a search for lower electronic states, 3 runs (100 to 117 atoms): 39 to 1,974 s each on 16 vCPUs (AMD EPYC, Intel Xeon).", "r²SCAN+rVV10 single point on a slab in our DFT code, with a search for lower electronic states, 2 runs (100 to 117 atoms): 258 to 427 s each on 16 vCPUs (AMD EPYC).", "optB88-vdW single point on a slab in our DFT code, with a search for lower electronic states, 2 runs (100 to 117 atoms): 83 to 207 s each on 16 vCPUs (AMD EPYC, Intel Xeon).", "RPBE single point on a slab in our DFT code, with a search for lower electronic states, 2 runs (100 to 117 atoms): 103 to 174 s each on 16 vCPUs (Intel Xeon).", "searches for saddles and their ends with a learned potential, and not DFT (117 atoms): 23 s on one shared H100.", "rev-vdW-DF2 force constants of an adsorbate by finite differences in our DFT code, 3 runs (117 atoms): 1,608 to 2,465 s each on 16 vCPUs (Intel Xeon)."]}